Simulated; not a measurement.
{"formula": "Sc2PtSi", "space_group": "P2_1/m", "property": "relaxed structure and formation energy", "method": {"name": "r²SCAN", "program": "dft", "known_error": "On alloys and other crystals with few anions or none in our tests, it missed measured formation enthalpies by 0.05 eV per atom and volumes by 1.5% on average. Its competing phases and elements may have used any of our builds. Put on one zero, their energies agreed within 0.13 meV per atom in nine of ten, but about one magnetic run in fifty ended in another state."}, "notes": ["A learned potential took the relaxation's first steps, and DFT finished it. No distortion of lower symmetry was looked for, except any that an order of spins or orbitals brings, so the crystal may be unstable against one.", "The values with spin–orbit coupling rest on a further run, with no atom moved. All the others leave it out.", "The hull is built from a list of measured and predicted phases of these elements, in the same method. Most of those were relaxed by a learned potential and then loosely by DFT, which in a few left the potential's cell as it was.", "In our tests the cohesive energies of 22 transition metals missed by 0.4 eV per atom on average, and a compound carries its elements' errors in proportion.", "The states at the Fermi level are averaged over about 0.1 eV.", "A label such as Sc1 counts that element's sites, in the structure's order.", "The formation energy is relative to hcp Sc (ferromagnetic in r²SCAN, unlike the real metal; the moments lower that metal by about 40 meV per Sc atom), fcc Pt and diamond Si."], "structure": {"cell": {"a": 5.409, "b": 4.125, "c": 7.179, "beta": 110.38}, "sites": [["Sc", "2e", 0.2053, 0.25, 0.4386], ["Sc", "2e", 0.2214, 0.25, 0.9143], ["Pt", "2e", 0.6377, 0.25, 0.288], ["Si", "2e", 0.6719, 0.25, 0.7897]], "relaxed_in": "r²SCAN", "before_relaxation": {"source": "a calculated one from the Alexandria database", "space_group": "P2_1/m", "cell": {"a": 5.421, "b": 4.137, "c": 7.176, "beta": 110.37}, "sites": [["Sc", "2e", 0.2042, 0.25, 0.4366], ["Sc", "2e", 0.2191, 0.25, 0.9148], ["Pt", "2e", 0.639, 0.25, 0.2881], ["Si", "2e", 0.6723, 0.25, 0.7907]]}}, "values": {"formation_energy_eV_per_atom": -1.099, "energy_above_hull_meV_per_atom": 5, "cohesive_energy_eV_per_atom": 5.7, "band_gap_eV": 0.0, "states_at_fermi_level_per_eV_per_atom": 0.18, "unenhanced_sommerfeld_coefficient_mJ_per_K2_per_mol_of_atoms": 0.42, "density_g_per_cm3": 6.93, "volume_Å3_per_atom": 18.77, "magnetic_order": "none", "formation_energy_with_spin_orbit_eV_per_atom": -1.093, "band_gap_with_spin_orbit_eV": 0.0, "states_at_fermi_level_with_spin_orbit_per_eV_per_atom": 0.2, "dimensions_of_bonding": 3, "is_polar": false, "nearest_neighbours_Å": {"Pt–Si": 2.59, "Sc–Pt": 2.77}, "neighbours": {"Sc1": "4 Pt (2 at 2.77, 1 at 2.88 and 1 at 2.90 Å), 3 Si (2 at 2.85 and 1 at 2.88 Å) and 5 Sc (2 at 3.37, 1 at 3.38 and 2 at 3.45 Å)", "Sc2": "3 Pt (2 at 2.78 and 1 at 2.84 Å), 4 Si (1 at 2.79 and 3 at 2.87 Å) and 7 Sc at 3.38 to 3.68 Å", "Pt": "2 Si at 2.59 Å and 7 Sc at 2.77 to 2.90 Å", "Si": "2 Pt at 2.59 Å and 7 Sc at 2.79 to 2.88 Å"}, "lowest_mixture_of_other_formulas": [{"formula": "ScPt", "space_group": "Cmcm", "share_of_atoms": 0.389, "formation_energy_eV_per_atom": -1.32, "structure_is_from": "OQMD"}, {"formula": "Sc3PtSi3", "space_group": "Pnma", "share_of_atoms": 0.389, "formation_energy_eV_per_atom": -1.056, "structure_is_from": "the Materials Project"}, {"formula": "Sc5Si3", "space_group": "P6_3/mcm", "share_of_atoms": 0.222, "formation_energy_eV_per_atom": -0.81, "structure_is_from": "the Materials Project"}], "energy_above_that_mixture_meV_per_atom": 5}, "notes_on_the_results": {"notes": ["The ScPt in the mixture lies 15 meV per atom below a measured form, which is in space group Pm-3m (COD 1523662).", "Another structure of this formula, one from Alexandria in space group Amm2, lies 7 meV per atom above the crystal.", "No lower state came from starting with parallel spins.", "It has no gap, as the valence and conduction bands overlap, by at least 0.44 eV.", "With spin–orbit coupling it has no gap, as the valence and conduction bands overlap by at least 0.36 eV. Without it there is none, as they overlap by at least 0.44 eV. The two overlaps come from different k-points, so a change in them needn't all be the coupling's."]}, "run_times": {"relaxation_and_ground_state": ["The learned potential PET-MAD, first guess at the structure, which DFT may not use (8 atoms): 14 s on 4 vCPUs (Intel Xeon).", "r²SCAN single point, 4 runs (8 atoms): from 10 s (200 k-points, light settings) to 23 s (72 k-points, spin-polarised) on 4 vCPUs (Intel Xeon), summing to 68 s.", "r²SCAN single point (8 atoms, 560 k-points): 10 s on 16 vCPUs (Intel Xeon).", "r²SCAN relaxation (8 atoms, 270 k-points, 6 steps): 19 s on 16 vCPUs (Intel Xeon).", "r²SCAN single point with band energies, 2 runs (8 atoms, 300 k-points): 18 s (bands at 420 k-points) and 33 s (bands at 1,352 k-points) on 16 vCPUs (Intel Xeon).", "r²SCAN single point with band energies, 2 runs (8 atoms, 300 k-points): 12 s (bands at 25 k-points) and 18 s (bands at 55 k-points) on 4 vCPUs (Intel Xeon).", "r²SCAN single point with density of states (8 atoms, 120 k-points, 960-point k-mesh for the density of states): 20 s on 16 vCPUs (Intel Xeon).", "r²SCAN+SOC single point with density of states (8 atoms, 120 k-points, 960-point k-mesh for the density of states): 29 s on 16 vCPUs (Intel Xeon).", "r²SCAN+SOC single point with band energies (8 atoms, 120 k-points, bands at 16 k-points): 15 s on 16 vCPUs (Intel Xeon).", "Together these used 46 vCPU-minutes."]}}